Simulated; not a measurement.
{"formula": "Pd4Cu4Ag", "space_group": "P-1", "property": "Bader charges", "method": {"name": "r²SCAN, with Bader's analysis of the density", "program": "our DFT code", "known_error": "In our tests on over 100 crystals, our DFT code's and VASP's mean charges of an element differed by 0.01 e in the median, and by about 0.3 e at most, in perchlorates, where our DFT code's match a calculation with all the electrons."}, "notes": ["A Bader charge is not an oxidation state: in a salt it's usually smaller, and in an alloy it also counts how the atoms share the space.", "Our own script averages the atoms' charges, and gives any maximum of the density on a bond between two like atoms of a non-metal or metalloid to those atoms.", "Electrons between the atoms, as in an electride, count as an atom's unless the density has a maximum there."], "structure": {"cell": {"a": 4.608, "b": 4.639, "c": 6.122, "alpha": 74.31, "beta": 81.57, "gamma": 81.22}, "sites": [["Pd", "2i", 0.1081, 0.5695, 0.7686], ["Pd", "2i", 0.3432, 0.6862, 0.3271], ["Cu", "2i", 0.227, 0.1162, 0.5459], ["Cu", "2i", 0.4442, 0.2355, 0.1143], ["Ag", "1a", 0, 0, 0]], "relaxed_in": "r²SCAN", "starting_structure": "a calculated one from the Alexandria database"}, "values": {"mean_charges_e": {"Pd": -0.23, "Cu": 0.21, "Ag": 0.04}, "mean_basin_volumes_Å3": {"Pd": 15.6, "Cu": 11.6, "Ag": 15.0}}, "ground_state": {"method": "r²SCAN", "program": "our DFT code", "energy_above_hull_meV_per_atom": 47, "magnetic_order": "none"}, "run_times": {"this_property": ["Our DFT code, r²SCAN single point with Bader charges (9 atoms, 768 k-points): 44 s on 16 vCPUs (AMD EPYC)."]}}